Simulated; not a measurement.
{"formula": "Ba3Ga2As4", "space_group": "C2/m", "property": "plasma frequency and Fermi velocity", "method": {"name": "r²SCAN+rVV10", "program": "The DFT code and BoltzTraP2 26.3.1", "known_error": "In our tests on 28 metals, its plasma frequencies missed the measured ones by 13% in the median and were mostly too high, most of all in the magnets Fe and FeSn, at 1.7 and 2.6 times the measured."}, "notes": ["BoltzTraP2 interpolated the bands from 614 irreducible k-points. The sums over the Fermi surface are at 300 K, without spin–orbit coupling. The plasma frequency is Drude's, unscreened. All electrons are taken to have one mean free path λ, which isn't calculated. Correlations that make electrons heavier are left out."], "caution": "Some of these results are doubtful; see the notes after them.", "structure": {"cell": {"a": 14.743, "b": 4.333, "c": 9.735, "beta": 122.87}, "sites": [["Ba", "2a", 0, 0, 0], ["Ba", "4i", 0.3725, 0, 0.2729], ["Ga", "4i", 0.3115, 0, 0.6543], ["As", "4i", 0.1143, 0, 0.412], ["As", "4i", 0.3149, 0, 0.9037]], "relaxed_in": "r²SCAN+rVV10", "starting_structure": "a calculated one from the Alexandria database"}, "values": {"plasma_frequency_eV": 0.45, "rms_fermi_velocity_1e5_m_per_s": 2.3, "resistivity_times_mean_free_path_1e-16_ohm_m2": 618, "lowest_plasma_frequency_eV": 0.21, "highest_plasma_frequency_eV": 0.71, "resistivity_times_mean_free_path_along_best_axis_1e-16_ohm_m2": 271, "resistivity_times_mean_free_path_along_worst_axis_1e-16_ohm_m2": null}, "ground_state": {"method": "r²SCAN+rVV10", "program": "dft", "energy_above_hull_meV_per_atom": 61, "magnetic_order": "none"}, "notes_on_the_results": {"notes": ["The plasma frequency is 0.71 eV along b, 0.25 at 4° from a and 0.21 at 4° from the normal to the ab plane, with a root mean square of 0.45. On their own k-mesh, these sums have 0.042 states per eV and atom at the Fermi level.", "The resistivity times λ is 271 × 10⁻¹⁶ Ω m² along b, 1600 at 6° from the normal to the bc plane and 1800 at 6° from c, with a harmonic mean of 618. A product of over 999 isn't given as a value, since it is only rough, and the k-mesh's noise can make it far too low.", "In this method it has few carriers, whose number rests on a slight overlap of the bands, so these figures are only rough.", "The remaining notes are on the crystal's structure and ground state.", "Another structure of this formula, one built by analogy with a form of Sr₃Ga₂As₄, in space group C2/c, lies 49 meV per atom below the crystal.", "The ground state's bands, in r²SCAN+rVV10, touch or overlap only slightly, and that functional can close a real gap."]}, "run_times": {"this_property": ["r²SCAN+rVV10 single point with band energies, 5 runs (9 atoms, 200 k-points): from 13 s (bands at 85 k-points) to 23 s (bands at 614 k-points) on 16 vCPUs (AMD EPYC), summing to 84 s.", "BoltzTraP2, band interpolation and Boltzmann transport, 3 runs (9 atoms, 2 bands): from 3 s (85 irreducible k-points) to 3 s (614 irreducible k-points) on 4 vCPUs (AMD EPYC), summing to 9 s.", "Together these used 23 vCPU-minutes."]}}